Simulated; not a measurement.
{"formula": "C15H13NO5", "space_group": "P1", "property": "spin–orbit splittings at the band edges", "method": {"name": "r²SCAN with spin–orbit coupling", "program": "dft", "known_error": "In our tests on 11 semiconductors with no atom heavier than tellurium, r²SCAN's split-off energies were typically 5% under the measured ones (in Carrier and Wei, arXiv:cond-mat/0403409), while its gaps are usually too narrow, and its spin splittings have had only one test against measurement (Sakano et al., arXiv:1205.3005)."}, "notes": ["The bands, and so the gap, were made self-consistent with spin–orbit coupling, with no atom moved.", "Coordinates of k are in the reciprocal axes of the conventional cell.", "The remaining notes are on the crystal's structure and ground state.", "In a crystal of molecules, the gap in r²SCAN+rVV10 was typically 35 to 45% narrower than by G₀W₀ in our tests."], "values": {"r²SCAN_gap_without_the_coupling_eV": 2.3, "r²SCAN_gap_with_the_coupling_eV": 2.3, "valence_top_at": "near k = (−0.5, 0.5, 0.42)", "conduction_bottom_at": "zone-boundary point k = (0.5, −0.5, 0)", "valence_spin_splitting_meV": 0, "valence_spin_splitting_coefficient_α_eV_Å": "under 0.05", "conduction_spin_splitting_meV": 0, "conduction_spin_splitting_coefficient_α_eV_Å": "under 0.05"}, "structure": {"cell": {"a": 6.833, "b": 7.514, "c": 12.147, "alpha": 94.23, "beta": 97.02, "gamma": 93.05}, "sites": [["C", "1a", 0, 0, 0], ["C", "1a", -0.0014, 0.8982, 0.09], ["C", "1a", 0.0109, 0.3228, 0.2325], ["C", "1a", 0.0516, 0.092, 0.3996], ["C", "1a", 0.0752, 0.9737, 0.4944], ["C", "1a", 0.1977, 0.2736, 0.2707], ["C", "1a", 0.2169, 0.1565, 0.3545], ["C", "1a", 0.2782, 0.3852, 0.6157], ["C", "1a", 0.2902, 0.5218, 0.5454], ["C", "1a", 0.4024, 0.6725, 0.8603], ["C", "1a", 0.4214, 0.822, 0.8017], ["C", "1a", 0.4362, 0.2779, 0.6326], ["C", "1a", 0.436, 0.6909, 0.9759], ["C", "1a", 0.4583, 0.5505, 0.4928], ["C", "1a", 0.4718, 0.6997, 0.4177], ["C", "1a", 0.4737, 0.9877, 0.8606], ["C", "1a", 0.482, 0.8557, 0.038], ["C", "1a", 0.5008, 0.0033, 0.9763], ["C", "1a", 0.5023, 0.8822, 0.1621], ["C", "1a", 0.5071, 0.1516, 0.8029], ["C", "1a", 0.6053, 0.3032, 0.5821], ["C", "1a", 0.6151, 0.4408, 0.5123], ["C", "1a", 0.8434, 0.2587, 0.2741], ["C", "1a", 0.8649, 0.1426, 0.3579], ["C", "1a", 0.8841, 0.6338, 0.7574], ["C", "1a", 0.9213, 0.7303, 0.8707], ["C", "1a", 0.9274, 0.631, 0.9636], ["C", "1a", 0.9586, 0.9157, 0.8931], ["C", "1a", 0.9638, 0.7129, 0.0714], ["C", "1a", 0.9723, 0.6081, 0.17], ["H", "1a", 0.0272, 0.9592, 0.1743], ["H", "1a", 0.0305, 0.1435, 0.0104], ["H", "1a", 0.0443, 0.0462, 0.5711], ["H", "1a", 0.1481, 0.3589, 0.6564], ["H", "1a", 0.1662, 0.6051, 0.5298], ["H", "1a", 0.2276, 0.9345, 0.5083], ["H", "1a", 0.3242, 0.3262, 0.2346], ["H", "1a", 0.3615, 0.1156, 0.3865], ["H", "1a", 0.3251, 0.7202, 0.3752], ["H", "1a", 0.3679, 0.5407, 0.8182], ["H", "1a", 0.3914, 0.8007, 0.1964], ["H", "1a", 0.4022, 0.8101, 0.7115], ["H", "1a", 0.4849, 0.0222, 0.187], ["H", "1a", 0.5351, 0.135, 0.0193], ["H", "1a", 0.567, 0.6641, 0.354], ["H", "1a", 0.6465, 0.8464, 0.2002], ["H", "1a", 0.6852, 0.8577, 0.496], ["H", "1a", 0.7249, 0.2157, 0.5978], ["H", "1a", 0.7003, 0.3012, 0.2413], ["H", "1a", 0.7465, 0.4628, 0.4718], ["H", "1a", 0.7352, 0.0903, 0.3913], ["H", "1a", 0.7342, 0.6501, 0.7184], ["H", "1a", 0.9024, 0.4871, 0.9503], ["H", "1a", 0.9009, 0.4916, 0.7643], ["H", "1a", 0.9465, 0.7625, 0.4051], ["H", "1a", 0.9826, 0.6848, 0.701], ["O", "1a", 0.0527, 0.1746, 0.8167], ["O", "1a", 0.3053, 0.4049, 0.9884], ["O", "1a", 0.416, 0.1337, 0.6974], ["O", "1a", 0.5309, 0.5168, 0.1199], ["O", "1a", 0.5425, 0.8654, 0.478], ["O", "1a", 0.604, 0.2842, 0.8448], ["O", "1a", 0.8428, 0.9846, 0.7158], ["O", "1a", 0.9387, 0.8196, 0.4787], ["O", "1a", 0.97, 0.6723, 0.2644], ["O", "1a", 0.991, 0.4332, 0.1441], ["N", "1a", 0.4219, 0.5259, 0.0319], ["N", "1a", 0.9522, 0.033, 0.8019]], "relaxed_in": "r²SCAN+rVV10", "starting_structure": "a measured one from the Crystallography Open Database"}, "ground_state": {"method": "r²SCAN+rVV10", "program": "dft", "energy_above_hull_meV_per_atom": 308, "magnetic_order": "none"}, "notes_on_the_results": {"notes": ["Without the coupling, neither edge is a threefold level that lies clear of the other bands, so no split-off energy is given.", "Spins at the valence edge: the band's two branches lie within 1 meV of each other. Near the zone-boundary point k = (−0.5, 0.5, 0.5) they have no splitting that is linear in k, or one with a coefficient under 0.05 eV Å.", "Spins at the conduction edge: the band's two branches lie within 1 meV of each other. Near the zone-boundary point k = (0.5, −0.5, 0) they have no splitting that is linear in k, or one with a coefficient under 0.05 eV Å.", "The remaining notes are on the crystal's structure and ground state.", "Its volume ends 5% smaller than in the measured structure from which it began. The calculation leaves out thermal and zero-point expansion."]}, "run_times": {"this_property": ["r²SCAN single point, 2 runs (68 atoms): 20 s (18 k-points) and 58 s (72 k-points) on 16 vCPUs (Intel Xeon).", "r²SCAN single point with band energies, 2 runs (68 atoms, 18 k-points): 37 s (bands at 40 k-points) and 77 s (bands at 96 k-points) on 16 vCPUs.", "r²SCAN+SOC single point with band energies (68 atoms, 18 k-points, with a search for the band edges over many further k-points): 3.6 min on 16 vCPUs (Intel Xeon).", "Together these used 1.8 vCPU-hours."]}}